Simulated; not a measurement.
{"formula": "C15H11ClO", "space_group": "P-1", "property": "spin–orbit splittings at the band edges", "method": {"name": "r²SCAN with spin–orbit coupling", "program": "dft", "known_error": "In our tests on 11 semiconductors with no atom heavier than tellurium, r²SCAN's split-off energies were typically 5% under the measured ones (in Carrier and Wei, arXiv:cond-mat/0403409), while its gaps are usually too narrow, and its spin splittings have had only one test against measurement (Sakano et al., arXiv:1205.3005)."}, "notes": ["The bands, and so the gap, were made self-consistent with spin–orbit coupling, with no atom moved.", "The crystal has an inversion, which with time reversal keeps every level twofold, so no band's spins are split.", "Coordinates of k are in the reciprocal axes of the conventional cell.", "The remaining notes are on the crystal's structure and ground state.", "In a crystal of molecules, the gap in r²SCAN+rVV10 was typically 35 to 45% narrower than by G₀W₀ in our tests."], "values": {"r²SCAN_gap_without_the_coupling_eV": 2.33, "r²SCAN_gap_with_the_coupling_eV": 2.33, "valence_top_at": "zone-boundary point k = (0.5, 0.5, 0.5)", "conduction_bottom_at": "near k = (0.33, 0.42, −0.33)", "valence_spin_splitting_meV": 0, "valence_spin_splitting_coefficient_α_eV_Å": 0, "conduction_spin_splitting_meV": 0, "conduction_spin_splitting_coefficient_α_eV_Å": 0}, "structure": {"cell": {"a": 5.787, "b": 7.421, "c": 12.98, "alpha": 81.84, "beta": 88.54, "gamma": 86.06}, "sites": [["C", "2i", 0.0079, 0.1529, 0.1687], ["C", "2i", 0.0125, 0.7837, 0.5496], ["C", "2i", 0.0723, 0.8029, 0.736], ["C", "2i", 0.0773, 0.1674, 0.3485], ["C", "2i", 0.0948, 0.2802, 0.6219], ["C", "2i", 0.1576, 0.2608, 0.5232], ["C", "2i", 0.1662, 0.3099, 0.8046], ["C", "2i", 0.2316, 0.0776, 0.1555], ["C", "2i", 0.241, 0.3331, 0.7], ["C", "2i", 0.3028, 0.0923, 0.3364], ["C", "2i", 0.3019, 0.3574, 0.8818], ["C", "2i", 0.3773, 0.0463, 0.2404], ["C", "2i", 0.411, 0.5435, 0.2479], ["C", "2i", 0.4556, 0.4071, 0.675], ["C", "2i", 0.4868, 0.5681, 0.1444], ["H", "2i", 0.001, 0.2523, 0.8248], ["H", "2i", 0.0821, 0.7483, 0.3541], ["H", "2i", 0.2464, 0.7437, 0.7262], ["H", "2i", 0.2405, 0.3388, 0.9619], ["H", "2i", 0.2474, 0.4839, 0.2679], ["H", "2i", 0.2899, 0.0438, 0.0803], ["H", "2i", 0.3344, 0.2772, 0.4955], ["H", "2i", 0.3817, 0.5271, 0.0848], ["H", "2i", 0.4201, 0.0678, 0.4014], ["H", "2i", 0.4494, 0.014, 0.7692], ["H", "2i", 0.4828, 0.5738, 0.4051], ["O", "2i", 0.222, 0.7787, 0.5302], ["Cl", "2i", 0.1744, 0.809, 0.9382]], "relaxed_in": "r²SCAN+rVV10", "starting_structure": "a measured one from the Crystallography Open Database"}, "ground_state": {"method": "r²SCAN+rVV10", "program": "dft", "energy_above_hull_meV_per_atom": 209, "magnetic_order": "none"}, "notes_on_the_results": {"notes": ["Without the coupling, neither edge is a threefold level that lies clear of the other bands, so no split-off energy is given."]}, "run_times": {"this_property": ["r²SCAN single point, 2 runs (56 atoms): 10 s (18 k-points) and 17 s (80 k-points) on 16 vCPUs (Intel Xeon).", "r²SCAN single point with band energies, 3 runs (56 atoms, 18 k-points): from 13 s (bands at 15 k-points) to 27 s (bands at 39 k-points) on 16 vCPUs (Intel Xeon), summing to 67 s.", "r²SCAN+SOC single point with band energies (56 atoms, 18 k-points, with a search for the band edges over many further k-points): 59 s on 16 vCPUs (Intel Xeon).", "Together these used 41 vCPU-minutes."]}}